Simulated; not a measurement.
{"formula": "LaYZn2As2O2", "space_group": "P4mm", "property": "self-trapping of a carrier as a small polaron", "of": {"carrier": "hole"}, "method": {"name": "r²SCAN supercell at one k-point, searched from several distortions in PBEsol, with the carrier's self-interaction avoided by taking its energy from an orbital of the distorted, neutral cell and its forces from a run with a twentieth of it", "program": "VASP 6.6.1, with our DFT code for the permittivities", "known_error": "In 34 cases in oxides and halides, of which only three were free holes, it agreed with measurement on whether a carrier traps itself."}, "notes": ["A starting distortion around a single atom was calculated for As and O, and for no other element. The valence-band top is mixed with Zn's 3d levels, which r²SCAN puts too high. That favours a free hole, so a hole that would trap itself may have been missed.", "Only a few of the crystal's bonds and sites were distorted, so a trap elsewhere isn't ruled out.", "The remaining notes are on the crystal's structure and ground state.", "The gap in r²SCAN is typically 20 to 30% too narrow, by our tests."], "values": {"trapping_energy_eV": 0.0}, "structure": {"cell": {"a": 4.014, "c": 9.005}, "sites": [["La", "1a", 0, 0, 0], ["Y", "1b", 0.5, 0.5, 0.2555], ["Zn", "2c", 0.5, 0, 0.6294], ["As", "1a", 0, 0, 0.456], ["As", "1b", 0.5, 0.5, 0.8042], ["O", "2c", 0.5, 0, 0.1415]], "relaxed_in": "r²SCAN", "starting_structure": "a calculated one from the Open Quantum Materials Database"}, "ground_state": {"method": "r²SCAN", "program": "our DFT code", "energy_above_hull_meV_per_atom": 10, "magnetic_order": "none"}, "notes_on_the_results": {"notes": ["The supercell has 64 atoms, and its images lie 11.4 Å apart. In that cell, at one mean-value k-point, away from Γ, VASP relaxed four starting distortions with PBEsol, in which none bound the hole, and then the likeliest of them with r²SCAN. In r²SCAN, at that k-point, the undistorted cell's highest filled orbital is 70% on As, 16% on Zn and 6% on Y, counting only what lies within spheres about the atoms.", "No self-trapped hole was found. From the likeliest starting structure it spread too far to count as localised in both functionals, even when the forces that it exerts on the atoms were artificially increased. So the trapping energy is given as 0. A large polaron, wider than the cell, isn't ruled out."]}, "run_times": {"this_property": ["Our DFT code, r²SCAN single point (8 atoms, 64 k-points): 22 s on 4 vCPUs (Intel Xeon).", "Our DFT code, r²SCAN DFPT Γ-point phonons, permittivity and Born charges with their ground state (8 atoms, 144 k-points, 486-point k-mesh for the density and further k-points of its own for the field's response): 90 s on 16 vCPUs (Intel Xeon)."]}}